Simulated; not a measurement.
{"formula": "LaCoSb2", "space_group": "P4/nmm", "property": "electric field gradients and quadrupole couplings", "method": {"name": "r²SCAN", "program": "dft", "known_error": "In our tests on 74 crystals, none a known magnet or with a U, 83 quadrupole couplings lay typically 10% from the measured ones, but small ones can be far off, and in four salts with nearly degenerate d orbitals Fe's Mössbauer splittings were mostly 1.6 to 3 times too large."}, "notes": ["The gradients are for atoms at rest. Vzz is the tensor's principal value of largest size. A coupling is the size of eQVzz/h, for the isotope's tabulated quadrupole moment Q (Stone, IAEA, INDC(NDS)-0833, 2021). A site's number counts its element's sites in the structure's order.", "Spin–orbit coupling is left out, which can move the gradients at and beside Sb. In our tests it moved some heavy elements' by next to nothing, and Bi's in Bi₂Se₃ by over half.", "The remaining notes are on the crystal's structure and ground state.", "r²SCAN puts the magnetic metals Cr, Fe and Co too low in energy beside many of their compounds, so one that has been made can seem unstable, most of all where that element is among its competing phases.", "r²SCAN can give a metal moments that are too large, or that the real one lacks, and can choose the wrong order."], "caution": "Some of these results are doubtful; see the notes after them.", "values": {"sites": {"La": {"Vzz_1e21_V_per_m2": -2.57, "asymmetry": 0.2, "isotope": "139La", "quadrupole_coupling_size_MHz": 12.8, "highest_NQR_line_MHz": 2.73}, "Co": {"Vzz_1e21_V_per_m2": -2.24, "asymmetry": 0.87, "isotope": "59Co", "quadrupole_coupling_size_MHz": 22.8, "highest_NQR_line_MHz": 4.49}, "Sb1": {"Vzz_1e21_V_per_m2": -39.4, "asymmetry": 0.01, "Vzz_axis": "along c", "isotope": "121Sb", "quadrupole_coupling_size_MHz": 518, "highest_NQR_line_MHz": 155}, "Sb2": {"Vzz_1e21_V_per_m2": 3.86, "asymmetry": 0.15, "Vzz_axis": "along c", "isotope": "121Sb", "quadrupole_coupling_size_MHz": 50.7, "highest_NQR_line_MHz": 15.1}}}, "structure": {"origin_choice": 2, "cell": {"a": 4.429, "c": 10.108}, "sites": [["La", "2c", 0.25, 0.25, 0.2398], ["Co", "2a", 0.75, 0.25, 0], ["Sb", "2b", 0.75, 0.25, 0.5], ["Sb", "2c", 0.25, 0.25, 0.8726]], "relaxed_in": "r²SCAN", "starting_structure": "a calculated one from the Materials Project"}, "ground_state": {"method": "r²SCAN", "program": "dft", "energy_above_hull_meV_per_atom": 85, "magnetic_order": "antiferromagnetic"}, "notes_on_the_results": {"notes": ["By Löwdin's projections, Sb1's p orbital along the axis of Vzz holds 1.40 electrons, and the two across it 1.00 each on average; Sb2's p orbital along the axis of Vzz holds 1.24 electrons, and the two across it 1.25 each on average. These counts move charge from anions to cations, so they compare only between sites with like neighbours, and to about 0.03 electron. In our tests such counts followed large changes of a gradient, but not always those of about 10%.", "At La and Co, a coarser mesh of k-points may change the gradient by up to a quarter, or by 0.04 × 10²¹ V/m² where it is small.", "The gradients are those of the magnetic state, whose order, uneven filling of the orbitals or slight distortion can give a site a gradient or an asymmetry that the structure's symmetry forbids. Where it makes a site's atoms differ, the largest is given. Vzz runs from +3.29 to +3.86 at Sb2 and from −2.57 to −2.03 at La. An NQR line leaves out the hyperfine field of that order, which would split it.", "Where the asymmetry is near 1, Vzz's sign and axis say little.", "The remaining notes are on the crystal's structure and ground state.", "In its magnetic order, a distortion strains the crystal by up to 0.3% and shifts atoms by up to 0.05 Å, which is averaged out in the structure that is given."]}, "run_times": {"this_property": ["r²SCAN single point with electric field gradients, 2 runs (32 atoms, spin-polarised): 95 s (72 k-points) and 2.0 min (144 k-points) on 16 vCPUs (AMD EPYC).", "r²SCAN single point (32 atoms, 128 k-points, spin-polarised): 2.6 min on 16 vCPUs (AMD EPYC).", "Together these used 98 vCPU-minutes."]}}